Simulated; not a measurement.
{"formula": "La3Cu4Ga4", "space_group": "Immm", "property": "orbital make-up of the electronic states", "method": {"name": "r²SCAN, with Löwdin's projections of the states", "program": "our DFT code", "known_error": "In our tests on 61 crystals, our DFT code and VASP agreed within 0.05 eV on a centre and 1 point on a share nine times in ten, but another choice of orbitals often changes a share by 10 to 60% of itself, and typically moves a centre by 0.1 eV, or by 0.3 for an early metal's d and 0.7 for a metal's p."}, "notes": ["Our DFT code projects the states on free atoms' orbitals, made orthogonal by Löwdin's method, and our own script averages over energy, so counts and shares are approximate.", "A shell's centre is the mean energy of the middle 80% of its filled states, over all its element's atoms, and its marks are the means around their 10% and 90% points. Its count includes its share of the bonds, so a formally empty shell has one too.", "Energies are from the Fermi level, and states are counted down to −12 eV, or −17 for La 5d, Ga 4s and Ga 4p. A shell may have gaps between its marks, so its centre is a mean and needn't be a level. Weight in a distant band can pull a mark far out, and the centre too.", "Densities of states are of both spins, and are converged to about 5%, except beside narrow peaks and in dips. Those at the Fermi level are averaged over about 0.1 eV, so beside a steep edge they take in its tail.", "The rest of the states lies in shells that aren't named, such as most elements' outer s, or in no orbital, as between the atoms. Most metals' empty p shells aren't projected on, so their neighbours' counts and shares take in part of that weight.", "The d shell of La is wide enough to take in part of the neighbours' states, so its weight in the filled states and at the Fermi level can be too high.", "The f shell of La is empty in the free atom, so its count is mixed in from other states, and its weight in the filled states and at the Fermi level depends much on the projection."], "values": {"filled_shells": {"La 5d": {"electrons_per_atom": 2.1, "centre_eV": -2.07, "lower_mark_eV": -6.3, "upper_mark_eV": -0.2}, "La 4f": {"electrons_per_atom": 0.1, "centre_eV": -1.51, "lower_mark_eV": -4.2, "upper_mark_eV": -0.1}, "Cu 3d": {"electrons_per_atom": 9.7, "centre_eV": -3.12, "lower_mark_eV": -3.7, "upper_mark_eV": -2.5}, "Ga 4s": {"electrons_per_atom": 1.2, "centre_eV": -6.29, "lower_mark_eV": -7.8, "upper_mark_eV": -2.1}, "Ga 4p": {"electrons_per_atom": 2.5, "centre_eV": -1.99, "lower_mark_eV": -5.0, "upper_mark_eV": -0.2}}, "states_at_the_fermi_level_per_eV_per_atom": 0.8, "mean_states_per_eV_per_atom_in_ranges_from_the_fermi_level": {"−1.5 to 0 eV": 0.63, "−0.3 to 0 eV": 0.89, "0 to 0.3 eV": 0.74, "0 to 1.5 eV": 0.51}, "shares_at_the_fermi_level_percent": {"La 5d": 42, "Ga 4p": 39, "Cu 3d": 7, "La 4f": 3, "Ga 4s": 1, "the rest": 8}, "states_at_the_fermi_level_per_eV_per_atom_of_its_element": {"La 5d": 1.22, "La 4f": 0.1, "Cu 3d": 0.16, "Ga 4s": 0.024, "Ga 4p": 0.84}}, "structure": {"cell": {"a": 4.236, "b": 4.335, "c": 24.829}, "sites": [["La", "2a", 0, 0, 0], ["La", "4j", 0.5, 0, 0.3473], ["Cu", "4i", 0, 0, 0.2498], ["Cu", "4j", 0.5, 0, 0.0997], ["Ga", "4i", 0, 0, 0.4484], ["Ga", "4j", 0.5, 0, 0.1999]], "relaxed_in": "r²SCAN", "starting_structure": "a calculated one from the Alexandria database"}, "ground_state": {"method": "r²SCAN", "program": "our DFT code", "energy_above_hull_meV_per_atom": 35, "magnetic_order": "none"}, "notes_on_the_results": {"notes": ["Within 1.5 eV of the Fermi level the density of states, per eV and atom and averaged over about 0.1 eV, is highest (0.92) at −0.15 eV. It stays above half of that from −1.13 to +0.83 eV. Within 1.5 eV of the Fermi level it is lowest (0.26) at +1.45 eV."]}, "run_times": {"this_property": ["Our DFT code, r²SCAN single point with density of states (11 atoms, 9×9×9 k-mesh, 16×16×16 k-mesh for the density of states): 70 s on 16 vCPUs (AMD EPYC)."]}}